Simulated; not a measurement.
{"property": "migration barrier, by several methods", "host": "HfO2", "host_structure": "monoclinic", "defect": "interstitial Na", "charge": 1, "unpaired_electrons": 0, "definition": "The highest point of the lowest path that was found on which the guest can travel without end in at least one direction, counted from the defect's lowest form (a form is a relaxed local minimum), at a fixed charge and spin. As for diffusion in equilibrium, the path needn't pass through that form, though a guest that starts there has to get out of it first. The guest may take a host atom's site while that atom stays beside it (within 3.3 Å for the lowest form, unless the path has a lower one, and about 4.7 Å on the way, or 0.3 Å more in the larger cell). It leaves out the energy to form the defect, and any trapping at others. That path is r²SCAN's, for travel within the (-1 0 2) plane. Only this charge was tried. It needn't be the stable one at a given Fermi level.", "in_every_method": "The structures are r²SCAN's, in fixed supercells on the host's r²SCAN lattice, and the other methods' values are at those. A method shares the doubts of those that it builds on. There is no zero-point, thermal or spin–orbit term, and the two functionals have no added dispersion term. The values are for supercells with no spin polarisation, and a state with opposite moments on two parts of the defect can be lower. A charged cell has a uniform background, and no correction, which would nearly cancel in a barrier.", "check_against_measurements": "The only measured barriers of interstitials in oxides were of H, Li and He in TiO₂, SnO₂ and In₂O₃. The methods agreed far better with each other than with those. The search can miss a lower form or path, which no later method would mend, and a measured barrier can include trapping or be along a harder direction.", "methods": [{"method": "r²SCAN", "program": "dft", "how": "Plane-wave PAW DFT, on the host's r²SCAN lattice, with the supercell fixed and all atoms free. Forms were relaxed from many starts and joined by climbing-image elastic bands, in r²SCAN at 420 eV, in 96 sites with one mean-value k-point. The search then went on from its low forms and hops in 240 sites with the Γ point. In all it took 118 relaxations and 74 bands in r²SCAN. r²SCAN's barrier is from single points on the deciding structures, at 520 eV with one mean-value k-point. Those runs were made earlier, and aren't among the times below.", "known_error": "It missed 5 measured barriers in oxides by 0.42 eV on average (at worst 1.16 too low).", "barrier_eV": 2.66}, {"method": "HSE06", "program": "dft", "how": "r²SCAN's value, plus the change from r²SCAN to HSE06 in self-consistent single points, in 96 sites at 520 eV with one mean-value k-point.", "known_error": "It missed 5 measured barriers in oxides by 0.44 eV on average (at worst 1.17 too low).", "barrier_eV": 2.69}, {"method": "RPA+ on r²SCAN's orbitals", "program": "dft", "how": "r²SCAN's value, plus the change from r²SCAN to exact exchange with random-phase correlation and a local short-range correction, evaluated once on r²SCAN's orbitals. That is for the whole cell of 96 sites at 500 eV, without the cores' correlation, at the one k-point (½, ½, 0).", "known_error": "It missed 5 measured barriers in oxides by 0.47 eV on average (at worst 1.16 too low). Another k-point moved its change by up to 0.24 eV in a test with a small gap, and by 0.03 or less in four others.", "barrier_eV": 2.76, "each_run_with_its_scf": ["71.9 minutes on 60 vCPUs, with 39 GiB", "71.1 minutes on 60 vCPUs, with 39 GiB"]}, {"method": "RPA+ on HSE06's orbitals", "program": "dft", "how": "HSE06's value, plus the change from HSE06 to exact exchange with random-phase correlation and a local short-range correction, evaluated once on HSE06's orbitals. That is for the whole cell of 96 sites at 500 eV, without the cores' correlation, at the one k-point (½, ½, 0).", "known_error": "It missed 5 measured barriers in oxides by 0.47 eV on average (at worst 1.16 too low). Other k-points moved its change by up to 0.05 eV in five hops in Si and Ge.", "barrier_eV": 2.78, "each_run_with_its_scf": ["88.7 minutes on 60 vCPUs, with 61 GiB", "42.3 minutes on 60 vCPUs, with 61 GiB"]}, {"method": "CCSD(T) embedded in RPA+", "program": "dft", "how": "The value in RPA+ on HSE06's orbitals, plus the change when coupled cluster with singles, doubles and perturbative triples replaces it for a region around the defect, in the same cell and at the same k-point. It keeps about 8 to 11 virtual natural orbitals for each occupied one, with an MP2 correction for more. The rest of the crystal stays in RPA+.", "known_error": "It missed 5 measured barriers in oxides by 0.46 eV on average (at worst 1.13 too low). A larger region or more virtual orbitals moved it by up to 0.03 eV in five simple closed-shell hops.", "why_null": "It wasn't run, since a region of whole shells, with all the nearest neighbours of the atoms that change, would have over about 48 occupied orbitals, the limit that was set for these machines' memory.", "barrier_eV": null}], "structures": {"about": "r²SCAN's places in the smaller cell, in Å, of the atoms near the change, at the minimum and then at the saddle, where like atoms are paired by nearness. The saddle needn't lie beside the minimum, so the arrows needn't show a single hop, and an atom's periodic image may be nearer to the guest than the place that is shown.", "unit_cell_ang": [[5.114, 0.0, 0.0], [0.0, 5.182, 0.0], [-0.871, 0.0, 5.223]], "supercell_ang": [[-1.741, 0.0, 10.446], [9.357, 0.0, 5.223], [-0.871, 10.363, 5.223]], "atoms": ["Na 0.00 0.00 0.00 → 0.09 0.21 0.07", "Hf 0.71 2.68 0.82 → 0.05 2.61 1.66", "O -0.45 4.15 1.51 → -0.39 4.47 1.41", "O -1.11 1.60 0.61 → -1.31 1.61 0.64", "O -0.56 -1.16 1.58 → -0.56 -1.11 1.54", "O 1.32 1.10 2.13 → 1.31 1.06 2.14", "O 1.82 1.06 -0.47 → 1.98 0.91 -0.54", "O -0.04 3.25 -1.09 → -0.05 3.20 -1.04", "O -0.90 3.25 4.11 → -0.71 3.08 3.60", "O 2.29 3.73 -0.18 → 2.45 3.79 -0.27", "O 1.85 3.64 2.43 → 1.79 3.65 2.47", "O 0.01 -1.91 -1.11 → 0.00 -1.87 -1.09", "O -0.53 0.65 -2.06 → -0.52 0.67 -2.06", "Hf 1.31 -0.46 -2.01 → 1.31 -0.48 -1.98", "Hf -2.34 0.02 1.34 → -2.40 -0.07 1.31", "O 2.28 -1.44 -0.22 → 2.30 -1.51 -0.18", "O -1.48 0.65 3.17 → -1.44 0.67 3.09", "Hf 0.73 -2.64 0.80 → 0.73 -2.61 0.84", "Hf 0.28 4.77 3.41 → 0.30 4.96 3.45", "Hf -1.76 2.18 -1.37 → -1.74 2.22 -1.40", "Hf 2.96 0.01 1.21 → 2.97 0.03 1.17", "O -2.82 -1.44 -0.15 → -2.87 -1.48 -0.16"]}, "run_times": ["r²SCAN single point, in the DFT code, 2 runs (97 atoms): 15 s each on 16 vCPUs (AMD EPYC).", "HSE06 single point, in the DFT code, 2 runs (97 atoms): 75 to 77 s each on 16 vCPUs (AMD EPYC).", "RPA+ single point on r²SCAN's orbitals, in the DFT code, 2 runs (97 atoms): 4,268 to 4,315 s each on 60 vCPUs (Intel Xeon).", "RPA+ single point on HSE06's orbitals, in the DFT code, 2 runs (97 atoms): 2,541 to 5,320 s each on 60 vCPUs (AMD EPYC, Intel Xeon)."]}